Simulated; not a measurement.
{"formula": "CaNi9Si3", "space_group": "C2/m", "property": "electric field gradients and quadrupole couplings", "method": {"name": "r²SCAN", "program": "our DFT code", "known_error": "In our tests on 74 crystals, 83 quadrupole couplings of various elements lay typically 10% from the measured ones, and within 25% four times in five, though small ones can be far off."}, "notes": ["The gradients are for atoms at rest. Vzz is the tensor's principal value of largest size. A coupling is the size of eQVzz/h, for the isotope's tabulated quadrupole moment Q (Stone, IAEA, INDC(NDS)-0833, 2021). A site's number counts its element's sites in the structure's order."], "caution": "Some of these results are doubtful; see the notes after them.", "values": {"sites": {"Ca": {"Vzz_1e21_V_per_m2": -0.73, "asymmetry": 0.4, "Vzz_axis": "at 55° to its shortest bond (to Ni)", "isotope": "43Ca", "quadrupole_coupling_size_MHz": 0.721, "highest_NQR_line_MHz": 0.152}, "Ni1": {"Vzz_1e21_V_per_m2": 2.29, "asymmetry": 0.3, "isotope": "61Ni", "quadrupole_coupling_size_MHz": 8.97, "highest_NQR_line_MHz": 4.55}, "Ni2": {"Vzz_1e21_V_per_m2": 1.96, "asymmetry": 0.32, "isotope": "61Ni", "quadrupole_coupling_size_MHz": 7.69, "highest_NQR_line_MHz": 3.91}, "Ni3": {"Vzz_1e21_V_per_m2": 2.44, "asymmetry": 0.27, "isotope": "61Ni", "quadrupole_coupling_size_MHz": 9.57, "highest_NQR_line_MHz": 4.84}, "Si1": {"Vzz_1e21_V_per_m2": -3.15, "asymmetry": 0.51}, "Si2": {"Vzz_1e21_V_per_m2": 2.87, "asymmetry": 0.16}}}, "structure": {"cell": {"a": 4.736, "b": 11.492, "c": 6.037, "beta": 111.32}, "sites": [["Ca", "2a", 0, 0, 0], ["Ni", "2c", 0, 0, 0.5], ["Ni", "8j", 0.104, 0.385, 0.2259], ["Ni", "8j", 0.1588, 0.1779, 0.3438], ["Si", "2d", 0, 0.5, 0.5], ["Si", "4e", 0.25, 0.25, 0]], "relaxed_in": "r²SCAN", "starting_structure": "a calculated one from the Alexandria database"}, "ground_state": {"method": "r²SCAN", "program": "our DFT code", "energy_above_hull_meV_per_atom": 73, "magnetic_order": "none"}, "notes_on_the_results": {"notes": ["The gradient at Ni1, Ni2 and Ni3 is less sure than the known error says. In our repeats of gradients over 0.3 × 10²¹ V/m² that passed our other checks, our DFT code's and VASP's sizes differed by over a quarter at 17 of 48 sites of Ni and 12 of 44 of Ir, against 4% of all others.", "At Ni1, Ni2, Ni3, Si1 and Si2, a coarser mesh of k-points may change the gradient by up to a quarter, or by 0.04 × 10²¹ V/m² where it is small."]}, "run_times": {"this_property": ["Our DFT code, r²SCAN single point with electric field gradients, 2 runs (13 atoms): 21 s (640 k-points) and 41 s (1,323 k-points) on 16 vCPUs (AMD EPYC)."]}}